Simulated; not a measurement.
{"material": "amorphous Si₅₄Mg₄₆ oxynitride with 38% N", "nominal_atomic_percent": {"Mg": 20.05, "N": 21.44, "O": 34.97, "Si": 23.54}, "how_its_cells_were_made": "The learned potential PET-MAD-S 1.6 cooled 6 melts of about 101 atoms (starting temperature 3700 to 3900 K) at 81 to 85 K/ps, with its pressure corrected to DFT's, to 45% of their starting temperature, and then to 300 K in a few ps. VASP, in r²SCAN+rVV10 without spin, then relaxed each glass's atoms and volume at 0 K. Springs kept the hot anions from pairing. So fast a quench leaves more disorder than a real glass has, and the composition may really crystallise or unmix.", "cell": "Number 2 of 6. One cell's values scatter about the glass's.", "atoms_in_the_cell": {"Mg": 21, "N": 22, "O": 36, "Si": 24}, "structure": {"method": "A learned potential's quench, last relaxed in r²SCAN+rVV10 by our DFT code.", "cubic_cell_side_angstrom": 10.602, "positions_angstrom": {"Mg": [[1.08, 7.24, 7.62], [0.73, 6.11, 2.31], [5.05, 3.59, 5.16], [7.16, 0.9, 4.23], [1.23, 3.95, 4.94], [2.57, 0.1, 2.35], [4.4, 10.46, 5.28], [9.97, 9.89, 8.33], [9.78, 5.06, 7.49], [0.4, 8.61, 0.5], [6.33, 6.87, 3.66], [10.39, 2.23, 2.56], [8.81, 2.16, 9.96], [7.37, 8.97, 5.72], [5.52, 0.6, 0.25], [4.3, 1.99, 8.42], [3.35, 6.93, 1.27], [7.12, 3.5, 7.59], [8.56, 7.26, 9.29], [5.32, 9.13, 8.62], [8.14, 5.26, 1.28]], "N": [[0.35, 2.33, 5.77], [5.6, 7.08, 7.67], [5.21, 1.59, 4.71], [5.29, 7.87, 2.06], [3.97, 9.14, 6.88], [1.77, 10.18, 0.42], [9.0, 1.17, 7.99], [1.56, 9.46, 8.25], [3.34, 9.34, 3.65], [3.97, 2.94, 2.64], [2.85, 3.47, 7.83], [1.52, 8.33, 5.61], [3.17, 4.5, 5.34], [4.08, 7.15, 5.11], [7.63, 0.83, 0.51], [4.53, 7.34, 10.16], [4.72, 0.24, 2.09], [2.44, 6.57, 3.32], [9.27, 9.07, 10.07], [3.19, 6.36, 7.74], [5.14, 5.2, 3.54], [1.75, 1.48, 9.3]], "O": [[6.03, 9.47, 4.18], [1.54, 6.82, 0.38], [1.17, 3.93, 2.85], [8.73, 1.3, 3.1], [10.51, 6.27, 8.96], [8.58, 3.29, 1.46], [2.07, 2.1, 1.27], [9.24, 8.44, 4.45], [1.22, 1.04, 3.54], [10.28, 1.57, 0.61], [10.07, 5.46, 0.85], [8.07, 6.01, 7.77], [7.42, 3.62, 9.55], [6.44, 2.24, 2.53], [6.46, 9.22, 10.54], [6.25, 1.71, 7.63], [5.11, 4.79, 9.16], [1.0, 5.3, 6.6], [8.78, 3.57, 6.63], [3.33, 4.81, 1.36], [6.99, 9.7, 7.79], [7.23, 6.75, 0.15], [6.15, 4.7, 6.42], [8.2, 9.18, 2.01], [10.58, 3.26, 8.32], [2.36, 0.39, 5.93], [5.07, 2.43, 10.19], [9.88, 8.29, 7.0], [8.18, 6.63, 2.83], [4.06, 0.02, 9.29], [1.41, 4.25, 10.06], [7.07, 7.07, 5.48], [7.82, 0.28, 5.82], [5.98, 4.47, 1.05], [10.53, 7.91, 2.3], [10.49, 10.38, 5.56]], "Si": [[4.97, 1.64, 3.06], [10.41, 8.78, 5.56], [9.82, 2.39, 7.04], [0.59, 5.65, 10.31], [2.63, 4.87, 6.92], [7.88, 1.88, 1.84], [8.07, 9.76, 0.44], [9.02, 8.02, 2.83], [3.67, 5.73, 4.27], [4.58, 6.29, 8.87], [5.93, 3.78, 10.15], [4.79, 4.35, 2.16], [1.56, 3.12, 8.83], [4.21, 7.47, 6.73], [5.93, 7.7, 0.49], [7.46, 0.61, 7.36], [2.32, 9.53, 6.73], [1.16, 1.18, 0.26], [2.42, 10.42, 9.4], [0.96, 0.93, 5.13], [2.5, 3.46, 2.0], [4.93, 9.32, 2.92], [2.71, 7.95, 4.33], [6.78, 6.17, 6.78]]}}, "density": {"method": "The volume that VASP's r²SCAN+rVV10 gave after the learned potential's quench.", "known_error": "It was 4% from the measured density (root mean square) in 45 oxide glasses and dense films.", "g_per_cm3": 2.88}, "thermal_conductivity": {"method": "Calculated by the harmonic theory of Allen and Feldman, in r²SCAN+rVV10 without spin, by our plane-wave PAW DFT code. That relaxed the cell's atoms again at its volume, to 0.003 eV/Å, and found its force constants by perturbation theory, at 500 eV and Γ. They were interpolated to 4×4×4 wavevectors, with the long-ranged forces of the Born charges. A mode's diffusivity sums its couplings to the others by the heat flux, and we gave that sum's delta function a Gaussian's standard deviation of 1.4 meV, which is four spacings of the lower half of the modes. The modes have Bose–Einstein statistics, and the structure is frozen at every temperature. Anharmonicity, the long free paths of sound waves, any electrons' heat and a film's interfaces are left out.", "known_error": "It usually reads low, and it failed its check on films. For about 55 bulk oxide glasses at room temperature, it gave a median 0.8 of the measured value, and 0.65 to 1.1 for eight in ten. About a quarter of those were measured as diffusivities, which we multiplied by our own heat capacities. For 19 oxide and nitride films the median was 0.8 too, but that range was 0.5 to 1.6, and it predicted the changes between one laboratory's films no better than assuming none. In–Zn and In–Ga–Zn oxides read 0.45 to 0.75, and no oxide of Hf or Zr could be checked. Other temperatures are nearly unchecked, and the cold values can be much lower still, as Si₃N₄'s was at 100 K.", "at_300_k_w_per_m_k": 1.13, "along_x_y_and_z_at_300_k_w_per_m_k": [1.03, 1.18, 1.19], "by_temperature_w_per_m_k": {"100 K": 0.503, "150 K": 0.752, "200 K": 0.924, "250 K": 1.04, "300 K": 1.13, "400 K": 1.24, "500 K": 1.31, "600 K": 1.35}}, "dielectric_response": {"method": "Perturbation theory in r²SCAN+rVV10 by our DFT code, on a shifted 2×2×2 mesh, with the ions' part from the harmonic modes at Γ. One soft mode can dominate that part in a cell.", "known_error": "These weren't themselves checked against measurements. In 356 oxide cells both constants were a median 2% above those of a method in VASP, whose static constant erred by about 25% against measured oxides. That one was 1.6 to 1.8 times too high for five of nine films with much La or Zr, and only 0.4 to 0.6 of the four highest measured constants, those of Nb₂O₅, SrTa₂O₆, LaLuO₃ and a bismuth borate.", "electronic_dielectric_constant": 3.09, "static_dielectric_constant": 8.21, "mean_born_charges_e": {"Mg": 2.05, "N": -2.18, "O": -1.85, "Si": 2.98}}, "run_times": ["r²SCAN+rVV10 relaxation, perturbation theory with a field and Allen–Feldman sums in our DFT code (103 atoms): 406 s on 16 vCPUs (AMD EPYC)."]}